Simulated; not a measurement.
{"formula": "CaZnO2", "space_group": "Pna2_1", "property": "point defect", "of": {"defect": "interstitial Ca"}, "method": {"name": "r²SCAN supercell at one k-point, searched from several starting structures in PBEsol, relaxed in VASP, given its energies by single points in our DFT code, corrected for its size, and set against HSE06's band edges", "program": "VASP 6.6.1 for the supercells' structures, with our DFT code for their energies, our DFT code for the band edges and the permittivity, and pydefect 0.10.1 for the correction", "known_error": "This sort of defect wasn't checked systematically, but donors' levels deeper than 0.1 eV were 0.4 eV from measured ones on average, and anion vacancies' 0.6 eV; formation energies were 0.5 eV off for Schottky and Frenkel pairs, nearly all in halides, and a like calculation of neutral oxygen vacancies was 0.8 eV off. All those tests but the oxygen vacancies' had VASP's energies for the supercells, and not our DFT code's. The cells weren't relaxed again in our DFT code, which would usually change the energies only slightly."}, "notes": ["Charges from +2 to 0 were calculated, in a supercell of 64 atoms whose images lie 10.3 Å apart. There, at one mean-value k-point, away from Γ, VASP relaxed six defect structures with PBEsol, and then, with r²SCAN, the best at each charge that the defect held. A relaxation stops, often at its first step in the second functional, once it is predicted to gain under 4 meV more in the first or 8 meV in the second, and that gain is counted. One that runs out of steps may have up to 50 meV left. The size correction (after Kumagai and Oba) uses a static permittivity of 7.2 to 11.1 by axis.", "Only its likeliest places were calculated, so a lower one may have been missed. Only the nearest neighbours are listed, so longer bonds may be left out. HSE06 often makes so wide a gap too narrow, by a few tenths of an eV or, in the widest, by over 2 eV, so levels may lie further from one edge or both than is given, and one just inside the true gap may be missed. The edges' error also passes into the formation energies of charged states, and of those with a shallow or localised carrier.", "The remaining notes are on the crystal's structure and ground state.", "The gap in r²SCAN is typically 20 to 30% too narrow, by our tests."], "caution": "Some of these results are doubtful; see the notes after them.", "values": {"host_band_gap_eV": 3.84, "stable_charges": [2, 1], "further_charges_may_be_stable": true, "transition_levels": [{"charges": "+2/+1", "above_valence_band_eV": null, "below_conduction_band_eV": null}], "formation_energy_with_fermi_level_at_valence_band_top_eV": {"+2": -2.36, "+1": null}, "formation_energy_with_fermi_level_in_mid_gap_eV": 1.48, "growth_for_these_energies": {"favours_the_defect": "most", "chemical_potentials_from_elements_at_0_K_eV": {"Ca": -3.17}, "in_equilibrium_with": ["the phases into which the crystal would decompose, in its place", "elemental Zn", "solid CaO from the Materials Project", "solid ZnO from the Materials Project"]}, "opposite_growth": {"chemical_potentials_from_elements_at_0_K_eV": {"Ca": -5.34}, "in_equilibrium_with": ["the phases into which the crystal would decompose, in its place", "O₂ gas at 1000 K and 1 bar", "solid CaO from the Materials Project"], "adds_to_formation_energy_eV": 2.17}}, "structure": {"cell": {"a": 6.136, "b": 7.158, "c": 5.151}, "sites": [["Ca", "4a", 0.1047, 0.1218, 0], ["Zn", "4a", 0.0729, 0.6293, 0.019], ["O", "4a", 0.047, 0.6073, 0.4016], ["O", "4a", 0.1031, 0.1405, 0.4508]], "relaxed_in": "r²SCAN", "starting_structure": "a calculated one from the Alexandria database"}, "ground_state": {"method": "r²SCAN", "program": "our DFT code", "energy_above_hull_meV_per_atom": 91, "magnetic_order": "none"}, "notes_on_the_results": {"notes": ["Aligned by the mean electrostatic potential, HSE06's valence-band top lies 0.80 eV below r²SCAN's, and its conduction-band bottom 0.34 eV above r²SCAN's, whose gap is 2.71 eV with the supercell's settings. Unless it is said below, a deep level stays put while those edges move, so its depth changes by that edge's shift.", "The formation energies and levels are from single points in our DFT code with r²SCAN, at the same k-point, on the structures that VASP relaxed: the perfect cell's and the defect's at a charge of +2. The elements' energies are our DFT code's too, as the chemical potentials are. The structures, the spins, the orbitals that decide which states count and the band masses are VASP's. So are r²SCAN's own gap and band edges above.", "The level (+2/+1) isn't settled: at a charge of +1, no state was found that holds its electron, but with a calculated band mass of 0.38 free-electron masses that would be bound too tightly for a hydrogen-like model. It isn't known whether the defect can turn negative.", "At a charge of +2, it has 6 O at 2.26 to 2.40 Å, 2 Zn at 2.62 to 2.74 Å and 2 Ca at 2.73 Å.", "These energies put the crystal 91 meV per atom above its competing phases of other formulas, so it is taken as level with them, which narrows the chemical potentials' range or fixes them. From its element at 0 K, whatever else that would form, it costs 3.16 eV less.", "These further numbers aren't settled. With a calculated band mass of 0.38 free-electron masses, a hydrogen-like model would bind the electron at a charge of +1 by roughly 0.28 eV, though it doesn't hold for so tight an orbit.", "Whether a charge more negative than +1 is stable isn't known, since that turns on an energy that this method can't give.", "These numbers aren't settled, and are only for information. With the Fermi level at the valence-band top, the formation energy came out at 1.23 eV or less at a charge of +1 and 5.00 eV or less at 0. A bound isn't a run's energy, but that of the next charge with a weakly bound carrier added.", "O₂ is taken as no richer than at 1000 K and 1 bar, and all else is at 0 K. With the Fermi level less than 1.18 eV above the valence-band top its energy is below zero, so it would form until it had pushed the Fermi level back. No growth is in equilibrium with so unstable a crystal. Its own atoms' chemical potentials are on average 0.09 eV higher than those that are used, and one element's may be many times that, which would shift the formation energies, but not the levels.", "The remaining notes are on the crystal's structure and ground state.", "Another structure of this formula, one built by analogy with a form of SrZnO₂, in space group Pnma, lies 57 meV per atom below the crystal."]}, "run_times": {"this_property": ["Our DFT code, r²SCAN single point (16 atoms, 48 k-points): 12 s on 4 vCPUs (AMD EPYC).", "Our DFT code, HSE06 single point with band energies (16 atoms, 54 k-points, bands at 1 k-point): 81 s on 16 vCPUs (AMD EPYC).", "Our DFT code, r²SCAN single point with band energies (16 atoms, 96 k-points, bands at 4 k-points): 17 s on 4 vCPUs (AMD EPYC).", "Our DFT code, r²SCAN DFPT Γ-point phonons, permittivity and Born charges with their ground state (16 atoms, 72 k-points, further k-points of its own for the field's response): 51 s on 16 vCPUs (AMD EPYC).", "pydefect, finite-size charge corrections, 5 runs: 2 to 3 s each on 4 vCPUs, summing to 12 s.", "Our DFT code, r²SCAN single point, 2 runs (1 k-point): 28 s (65 atoms, charged cell) and 55 s (64 atoms) on 4 vCPUs (Intel Xeon).", "Its runs, timed or not, include those on the perfect crystal, and any on an element, but not those behind its hull of competing phases."]}}